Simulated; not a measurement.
{"formula": "ZnS", "space_group": "R3m", "property": "spin–orbit splittings at the band edges", "method": {"name": "r²SCAN with spin–orbit coupling", "program": "dft", "known_error": "In our tests on 11 semiconductors with no atom heavier than tellurium, r²SCAN's split-off energies were typically 5% under the measured ones (in Carrier and Wei, arXiv:cond-mat/0403409), while its gaps are usually too narrow, and its spin splittings have had only one test against measurement (Sakano et al., arXiv:1205.3005)."}, "notes": ["The bands, and so the gap, were made self-consistent with spin–orbit coupling, with no atom moved.", "The remaining notes are on the crystal's structure and ground state.", "The gap in r²SCAN is typically 20 to 30% too narrow, by our tests."], "structure": {"cell": {"a": 3.81, "c": 168.079}, "sites": [["Zn", "3a", 0, 0, 0], ["Zn", "3a", 0, 0, 0.0371], ["Zn", "3a", 0, 0, 0.0926], ["Zn", "3a", 0, 0, 0.1482], ["Zn", "3a", 0, 0, 0.1852], ["Zn", "3a", 0, 0, 0.2408], ["Zn", "3a", 0, 0, 0.2963], ["Zn", "3a", 0, 0, 0.3519], ["Zn", "3a", 0, 0, 0.4074], ["Zn", "3a", 0, 0, 0.463], ["Zn", "3a", 0, 0, 0.5371], ["Zn", "3a", 0, 0, 0.5926], ["Zn", "3a", 0, 0, 0.6482], ["Zn", "3a", 0, 0, 0.7223], ["Zn", "3a", 0, 0, 0.7778], ["Zn", "3a", 0, 0, 0.8334], ["Zn", "3a", 0, 0, 0.8889], ["Zn", "3a", 0, 0, 0.9445], ["S", "3a", 0, 0, 0.0139], ["S", "3a", 0, 0, 0.051], ["S", "3a", 0, 0, 0.1065], ["S", "3a", 0, 0, 0.162], ["S", "3a", 0, 0, 0.1991], ["S", "3a", 0, 0, 0.2547], ["S", "3a", 0, 0, 0.3102], ["S", "3a", 0, 0, 0.3658], ["S", "3a", 0, 0, 0.4213], ["S", "3a", 0, 0, 0.4769], ["S", "3a", 0, 0, 0.551], ["S", "3a", 0, 0, 0.6065], ["S", "3a", 0, 0, 0.662], ["S", "3a", 0, 0, 0.7361], ["S", "3a", 0, 0, 0.7917], ["S", "3a", 0, 0, 0.8473], ["S", "3a", 0, 0, 0.9028], ["S", "3a", 0, 0, 0.9584]], "relaxed_in": "r²SCAN", "starting_structure": "a calculated one from the Materials Project"}, "values": {"r²SCAN_gap_without_the_coupling_eV": 2.71, "r²SCAN_gap_with_the_coupling_eV": 2.69, "valence_top_at": "Γ", "conduction_bottom_at": "Γ", "valence_spin_splitting_meV": 0, "valence_spin_splitting_coefficient_α_eV_Å": "under 0.05", "conduction_spin_splitting_meV": 0, "conduction_spin_splitting_coefficient_α_eV_Å": "under 0.05"}, "measured": ["Measured on ZnS (β, F-43m): band gap 3.6 eV (0 K).", "Measured on ZnS (β, F-43m): band gap 3.66 eV.", "Measured on ZnS (sphalerite, F-43m): band gap 3.6 eV (at Γ)."], "ground_state": {"method": "r²SCAN", "program": "dft", "energy_above_hull_meV_per_atom": 0, "magnetic_order": "none"}, "notes_on_the_results": {"notes": ["Without the coupling, the conduction edge at Γ has three levels within 234 meV. With it, the second pair of levels there lies 211 meV higher than the first, and the third 234 meV higher. The closest fit to one threefold level has a split-off energy of under 1 meV. That doesn't count as a value, since unrelated levels can fit so small an energy by chance.", "Without the coupling, the valence edge isn't a threefold level that lies clear of the other bands, so it gets no split-off energy.", "Spins at the valence edge: the band's two branches lie within 1 meV of each other. Near Γ they have no splitting that is linear in k, or one with a coefficient under 0.05 eV Å.", "Spins at the conduction edge: the band's two branches lie within 1 meV of each other. Near Γ they have no splitting that is linear in k, or one with a coefficient under 0.05 eV Å."]}, "run_times": {"this_property": ["r²SCAN+SOC single point with band energies (36 atoms, 49 k-points, with a search for the band edges over many further k-points): 3.6 min on 16 vCPUs (Intel Xeon)."]}}